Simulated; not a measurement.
{"formula": "Ca3SnSi2O9", "space_group": "P2_1/c", "property": "Bader charges", "method": {"name": "r²SCAN, with Bader's analysis of the density", "program": "our DFT code", "known_error": "In our tests on over 100 crystals, our DFT code's and VASP's mean charges of an element differed by 0.01 e in the median, and by about 0.3 e at most, in perchlorates, where our DFT code's match a calculation with all the electrons."}, "notes": ["Sites are numbered by element in the order of the structure's list, and are given only where an element's atoms differ by 0.05 e or more.", "A Bader charge is not an oxidation state: in a salt it's usually smaller, and in an alloy it also counts how the atoms share the space.", "Our own script averages the atoms' charges, and gives any maximum of the density on a bond between two like atoms of a non-metal or metalloid to those atoms.", "The values leave out spin–orbit coupling.", "The remaining notes are on the crystal's structure and ground state.", "The gap in r²SCAN is typically 20 to 30% too narrow, by our tests."], "structure": {"cell": {"a": 7.339, "b": 10.062, "c": 10.42, "beta": 91.22}, "sites": [["Ca", "4e", 0.1187, 0.1645, 0.0831], ["Ca", "4e", 0.3636, 0.08, 0.3899], ["Ca", "4e", 0.3722, 0.6944, 0.4035], ["Sn", "4e", 0.1193, 0.5591, 0.1174], ["Si", "4e", 0.1678, 0.6247, 0.685], ["Si", "4e", 0.4004, 0.137, 0.8043], ["O", "4e", 0.0846, 0.0025, 0.2596], ["O", "4e", 0.0899, 0.1168, 0.5093], ["O", "4e", 0.103, 0.7312, 0.2379], ["O", "4e", 0.1458, 0.6058, 0.5333], ["O", "4e", 0.3025, 0.5006, 0.2618], ["O", "4e", 0.3393, 0.6097, 0.0173], ["O", "4e", 0.3539, 0.2322, 0.2199], ["O", "4e", 0.3803, 0.169, 0.9542], ["O", "4e", 0.3836, 0.6078, 0.7316]], "relaxed_in": "r²SCAN", "starting_structure": "a calculated one from the Materials Project"}, "values": {"mean_charges_e": {"Ca": 1.63, "Sn": 2.58, "Si": 3.31, "O": -1.57}, "charges_of_unlike_sites_e": {"O1": -1.57, "O2": -1.37, "O3": -1.58, "O4": -1.63, "O5": -1.58, "O6": -1.4, "O7": -1.63, "O8": -1.63, "O9": -1.71}, "mean_basin_volumes_Å3": {"Ca": 12.0, "Sn": 10.2, "Si": 2.8, "O": 15.6}}, "ground_state": {"method": "r²SCAN", "program": "our DFT code", "energy_above_hull_meV_per_atom": 0, "magnetic_order": "none"}, "run_times": {"this_property": ["Our DFT code, r²SCAN single point with Bader charges (60 atoms, 54 k-points): 43 s on 16 vCPUs (AMD EPYC)."]}}